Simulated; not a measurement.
{"step": "Pt(MeCp)(CH3)* → Pt(CH3)* + (MeCp)*", "abbreviations": {"MeCp": "methylcyclopentadienyl, C6H7"}, "face": "Pt(111)", "about": "Part of a network of reactions for the thermal atomic layer deposition of Pt on itself. The slab was cut from the crystal at rev-vdW-DF2's lattice (a = 3.954 Å), and is 6.8 Å thick, with its lowest 50% of atoms held. In rev-vdW-DF2's tests of this slab with Cl, CO and an adatom, a finer k-mesh than the energies' moved an energy of adsorption by up to 0.02 eV (1.5%), a wider cell (where the site was the same) by 0.03 eV (1.7%), and more held layers by 0.04 eV (2.7%), where the percentages are of those energies' mean size.", "method": "Plane-wave PAW DFT in our DFT code. rev-vdW-DF2 made the structures and vibrations, from starts that learned potentials proposed, and r²SCAN+rVV10, optB88-vdW and RPBE are single points on those structures. optB88-vdW is close kin to rev-vdW-DF2, so their agreement shows little, and RPBE has no dispersion, so it binds large fragments too weakly. A star marks what is adsorbed. Each fragment is alone in its cell on a clean face, where a film that grows is crowded and rough. Energies are electronic, with no zero-point energy unless they say so. The slab is Pt76, with its lowest 38 atoms held, in a cell of 1.29 nm² by 25 Å, with a dipole correction. Its k-mesh is 2×2 shifted for structures and 3×3 shifted for energies, which are extrapolated from a Gaussian smearing of 0.2 eV. Each energy had a search for lower electronic states. rev-vdW-DF2's also tested for a magnet, and the other methods have spin only where it found one. Wavenumbers are with the slab held still, so by the reduced mass the stretch of a bond to one of its atoms is too low, by up to about half where that atom is much the lighter. Reactants and products are each at their lowest found, and apart, from runs that aren't among those timed here. Atoms count as bonded within 1.22 times the sum of their covalent radii plus 0.1 Å, and hollows of different stacking aren't told apart.", "search": "The learned potential PET-MAD began 32 scans, and refined the lowest, which it also tried at 24 other places. Another learned potential climbed from 32 copies of the lowest tops. DFT tried 3 of the lowest paths, and a lower one may exist. Moves between sites and conformers are taken to be faster than the step. One calculator jumped between all these structures, which is the likely cause of any warning on its trajectory's energy.", "known_errors": ["Against 15 barriers of small molecules on Ru, Rh, Ir and NiAl, derived from measurements (three are those of functionals that match molecular beams, one of them RPBE), the mean absolute error was 0.41 eV (46% of the mean size) in rev-vdW-DF2, 0.50 (55%) in r²SCAN+rVV10, 0.35 (39%) in optB88-vdW and 0.16 (18%) in RPBE. On average rev-vdW-DF2 put the 7 from the gas 0.56 eV (77%) too low, the 5 splittings on the surface 0.29 eV (31%) too low and the 3 recombinations 0.28 eV (22%) too high. In rev-vdW-DF2, 29 differences between them of over 0.2 eV (0.87 on average) were 58% off, and 86% had the right sign. So rev-vdW-DF2 missed our pass mark (0.2 eV and 25%, with differences under 50% off and 85% right in sign). RPBE met it. Trends between faces are barely tested. No measured case had a halogen, a precursor or a large ligand, or was on Mo or a silicide.", "In all 26 whole reactions that were checked against tabulated enthalpies (of metal halides, carbonyls and RuO₄), all four methods put the way from the gaseous precursor to the film too far uphill, by a mean 1.6 to 1.9 eV a molecule (47% to 57% of the mean size). Their spread doesn't show this error, and how it's shared among the steps is unknown.", "A random 162 steps were searched again on PET-MAD alone, about three times as hard and from another seed. In rev-vdW-DF2 its top was over 0.1 eV lower (about 14% of a typical barrier) in 24, and that much higher in 11. Only 10 of the lower ones were converged saddles that lead to the products, and those were at most 0.5 eV lower.", "As a test of the program alone, VASP made r²SCAN+rVV10 single points on the same structures for 1099 steps of smaller fragments without spin. Its barriers differed from our DFT code's by a mean 0.004 eV (0.6% of their mean size), and by at most 0.03."], "outcome": "The top is a saddle that was converged on DFT's forces, with a negative curvature along its mode. DFT relaxations from its two sides gave the structures before and after it. Those could stop at 0.05 eV/Å, so either may be a shelf and no true minimum.", "top_above_the_reactants_eV": {"rev-vdW-DF2": 0.5, "r²SCAN+rVV10": 0.51, "optB88-vdW": 0.52, "RPBE": 0.57, "range": "0.07 eV, 13% of their mean size (0.02 eV without RPBE)"}, "reaction_energy_eV": {"rev-vdW-DF2": -0.12, "r²SCAN+rVV10": -0.19, "optB88-vdW": -0.07, "RPBE": -0.19, "range": "0.12 eV, 84% of their mean size (0.12 eV without RPBE)", "signs": "agree"}, "rates": {"about": "By transition-state theory, at kT/h over the highest in free energy of the top and the two sides, with no tunnelling, diffusion or count of equivalent paths. Where two fragments meet, a constant is per site, and is to be multiplied by both coverages. The adsorbate's atoms vibrate harmonically on a rigid slab, with imaginary modes and those under 50 cm⁻¹ raised to that, which understates the entropy of what is loosely bound.", "°C": [200, 300, 400], "forward": {"rev-vdW-DF2_zero_point_change_to_the_top_eV": -0.05, "rev-vdW-DF2_prefactor_over_the_top_at_300_°C_per_s": "1.3e+13", "log10_rate_constant_per_s": {"rev-vdW-DF2": [8.3, 9.2, 9.9], "r²SCAN+rVV10": [8.2, 9.1, 9.8], "optB88-vdW": [8.1, 9.0, 9.7], "RPBE": [7.6, 8.6, 9.3], "range": [0.7, 0.6, 0.6], "range_without_RPBE": [0.2, 0.2, 0.2]}}, "backward": {"rev-vdW-DF2_zero_point_change_to_the_top_eV": -0.04, "rev-vdW-DF2_prefactor_over_the_top_at_300_°C_per_s": "4.2e+12", "log10_rate_constant_per_s": {"rev-vdW-DF2": [6.5, 7.6, 8.4], "r²SCAN+rVV10": [5.7, 6.9, 7.8], "optB88-vdW": [6.8, 7.9, 8.6], "RPBE": [5.0, 6.3, 7.3], "range": [1.8, 1.6, 1.3], "range_without_RPBE": [1.1, 1.0, 0.8]}}}, "in_rev-vdW-DF2": {"apart": {"Pt(MeCp)(CH3)*": "Pt to 3 Pt; C to 1 Pt (×4)", "Pt(CH3)*": "Pt to 3 Pt", "(MeCp)*": "C to 1 Pt (×5)"}, "along_the_path": {"before": {"eV_against_the_top_on_the_structures_mesh": -0.43, "parting_Pt1–C17_Å": 2.06, "bonded": "Pt to 3 Pt; C to 1 Pt (×4)"}, "top": {"eV_against_the_top_on_the_structures_mesh": 0.0, "parting_Pt1–C17_Å": 2.49, "bonded": "Pt to 3 Pt; C to 1 Pt (×5)"}, "after": {"eV_against_the_top_on_the_structures_mesh": -0.33, "parting_Pt1–C17_Å": 3.33, "bonded": "Pt to 3 Pt; C to 1 Pt (×5)"}}, "at_the_top": {"bonds_to_the_slab_Å": {"Pt1–Pt(s)": [2.54, 2.58, 2.71], "C10–Pt(s)": [2.28], "C11–Pt(s)": [2.19], "C13–Pt(s)": [2.1], "C15–Pt(s)": [2.15], "C17–Pt(s)": [2.47]}, "own_bonds_Å": {"Pt1–C2": 2.04, "C6–C10": 1.5, "C10–C11": 1.44, "C11–C13": 1.49, "C13–C15": 1.5, "Pt1–C17": 2.49, "C10–C17": 1.48, "C15–C17": 1.45}, "bader_charge_e": 0.17, "bader_charges_e": {"Pt1": 0.09, "C2": -0.12, "C6": 0.03, "C10": -0.02, "C11": -0.06, "C13": -0.04, "C15": -0.05, "C17": -0.09}, "work_function_eV": {"clean": 5.95, "with_it": 4.57}, "d_band_centre_of_the_bonded_atoms_when_clean_eV": -2.18, "largest_move_of_a_slab_atom_Å": 0.24, "wavenumbers_cm-1": "90i 45 76 88 100 110 119 128 144 163 199 239 337 373 408 513 532 599 620 668 707 740 767 835 855 891 904 915 944 970 1000 1015 1129 1151 1182 1238 1252 1298 1354 1355 1376 1395 1416 1428 2819 2910 2914 2985 2993 3003 3024 3036 3067 3070", "structure_Å": "Pt1 0.00 0.00 1.88; C2 -0.54 -1.24 3.40; H3 0.34 -1.30 4.05; H4 -0.83 -2.24 3.04; H5 -1.39 -0.77 3.92; C6 -2.31 2.58 3.10; H7 -3.18 3.23 2.94; H8 -2.11 2.52 4.19; H9 -2.58 1.57 2.76; C10 -1.10 3.10 2.40; C11 -0.82 4.49 2.17; H12 -1.50 5.29 2.49; C13 0.64 4.73 2.05; H14 1.08 5.53 2.66; C15 1.26 3.36 2.18; H16 2.26 3.26 2.60; C17 0.21 2.41 2.48; H18 0.39 1.63 3.25; Pt(s) -0.72 -1.87 0.05; Pt(s) -1.26 0.95 -0.12; Pt(s) 1.70 -0.28 -0.04; Pt(s) -1.45 3.70 0.23; Pt(s) 0.90 5.34 0.06; Pt(s) 1.22 2.49 0.22"}}, "doubts": ["Some of these results are doubtful; see the notes after them."], "notes_on_the_results": {"doubts": ["Pt(MeCp)(CH3)* has a ring that lies on the slab, and holds its Pt by only one carbon, so it's well on the way to splitting."]}, "run_times": ["a search for a fragment's poses with the learned potential PET-MAD (94 atoms): 1,266 s on 16 vCPUs (Intel Xeon).", "a search for a step's saddles with the learned potential PET-MAD (94 atoms): 1,503 s on 16 vCPUs (Intel Xeon).", "rev-vdW-DF2 search for a saddle and its ends in our DFT code, with the learned potential PET-MAD choosing the steps, 2 runs (94 atoms): 2,101 to 3,757 s each on 16 vCPUs (AMD EPYC, Intel Xeon).", "rev-vdW-DF2 relaxation of a slab in our DFT code (76 atoms): 85 s on 16 vCPUs (Intel Xeon).", "rev-vdW-DF2 single point on a slab in our DFT code, with a search for lower electronic states, 3 runs (76 to 94 atoms): 26 to 728 s each on 16 vCPUs (AMD EPYC, Intel Xeon).", "r²SCAN+rVV10 single point on a slab in our DFT code, with a search for lower electronic states, 2 runs (76 to 94 atoms): 201 to 382 s each on 16 vCPUs (AMD EPYC, Intel Xeon).", "optB88-vdW single point on a slab in our DFT code, with a search for lower electronic states, 2 runs (76 to 94 atoms): 106 to 274 s each on 16 vCPUs (AMD EPYC, Intel Xeon).", "RPBE single point on a slab in our DFT code, with a search for lower electronic states, 2 runs (76 to 94 atoms): 59 to 88 s each on 16 vCPUs (AMD EPYC, Intel Xeon).", "searches for saddles and their ends with a learned potential, and not DFT (94 atoms): 21 s on one shared H100.", "rev-vdW-DF2 force constants of an adsorbate by finite differences in our DFT code, 3 runs (94 atoms): 1,087 to 1,628 s each on 16 vCPUs (AMD EPYC, Intel Xeon)."]}